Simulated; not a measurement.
{"formula": "V6Mo5Ru", "space_group": "Immm", "property": "plasma frequency and Fermi velocity", "method": {"name": "r²SCAN", "program": "The DFT code and BoltzTraP2 26.3.1", "known_error": "In our tests on 28 metals, its plasma frequencies missed the measured ones by 13% in the median and were mostly too high, most of all in the magnets Fe and FeSn, at 1.7 and 2.6 times the measured."}, "notes": ["BoltzTraP2 interpolated the bands from 1331 irreducible k-points. The sums over the Fermi surface are at 300 K, without spin–orbit coupling. The plasma frequency is Drude's, unscreened. All electrons are taken to have one mean free path λ, which isn't calculated. Correlations that make electrons heavier are left out."], "structure": {"cell": {"a": 4.308, "b": 6.087, "c": 12.912}, "sites": [["V", "4g", 0, 0.2502, 0], ["V", "8l", 0, 0.2498, 0.334], ["Mo", "2b", 0, 0.5, 0.5], ["Mo", "4i", 0, 0, 0.1667], ["Mo", "4j", 0.5, 0, 0.3347], ["Ru", "2c", 0.5, 0.5, 0]], "relaxed_in": "r²SCAN", "starting_structure": "a calculated one from the Alexandria database"}, "values": {"plasma_frequency_eV": 6.42, "rms_fermi_velocity_1e5_m_per_s": 6.36, "resistivity_times_mean_free_path_1e-16_ohm_m2": 7.99, "lowest_plasma_frequency_eV": 6.07, "highest_plasma_frequency_eV": 6.83, "resistivity_times_mean_free_path_along_best_axis_1e-16_ohm_m2": 7.25, "resistivity_times_mean_free_path_along_worst_axis_1e-16_ohm_m2": 8.9}, "ground_state": {"method": "r²SCAN", "program": "dft", "energy_above_hull_meV_per_atom": 0, "magnetic_order": "none"}, "notes_on_the_results": {"notes": ["The plasma frequency is 6.83 eV along b, 6.35 along c and 6.07 along a, with a root mean square of 6.42. On their own k-mesh, these sums have 0.55 states per eV and atom at the Fermi level.", "The resistivity times λ is 7.25 × 10⁻¹⁶ Ω m² along b, 7.99 along c and 8.90 along a, with a harmonic mean of 7.99."]}, "run_times": {"this_property": ["r²SCAN single point with band energies, 8 runs (12 atoms, 243 k-points): from 8 s (bands at 192 k-points) to 25 s (bands at 666 k-points) on 16 vCPUs (AMD EPYC), summing to 2.4 min.", "BoltzTraP2, band interpolation and Boltzmann transport, 4 runs (12 atoms): from 6 s (10 bands, 93 irreducible k-points) to 16 s (11 bands, 1,331 irreducible k-points) on 4 vCPUs (Intel Xeon), summing to 42 s.", "Together these used 41 vCPU-minutes."]}}